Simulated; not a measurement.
{"material": "I4/mmm In(101) on P-6m2 WN(0001)", "family": "joints between two conductors", "design": {"substrate": "WN", "film": "In", "fit": 1}, "method": "One abrupt interface between two stoichiometric slabs in vacuum, at 0 K, with the film strained to the substrate. Indices are on the axes of each space group's standard setting. Each crystal was relaxed beforehand in r²SCAN+rVV10 in VASP. The learned potential PET-MAD ranked its faces and endings, and with D3 chose the arrangement, and but for magnetic metals and some other magnets set the film's thinning and inner displacements and each slab's far face, which DFT holds as they are. r²SCAN+rVV10 in our DFT code (PAW, 480 eV, dipole correction) relaxed up to 6 Å on each side of the interface, and the same atoms of each slab alone, for up to three pairs of endings. The values are those of the pair with the highest work of separation less the cost of its two cuts, which is the potential's less what the bare slabs gain in DFT.", "check_against_measurements": {"summary": "The works were compared with published values for 30 pairs. The 6 pairs of solid elements, whose values rest on estimated surface energies, were 0.27 J/m² off (root mean square), but the 24 of a metal on a carbide, nitride or boride, mostly measured as liquid drops and then raised by 28% (the median by which the solid metals' calculated surface energies exceed their liquids' measured surface tensions), were 1.3 J/m² too high on average, and their differences hardly beat predicting none (1.15 against 1.26 J/m²). The work functions of 41 faces, nearly all of elements, were 0.31 eV off, and 0.11 eV too low on average. Works between other compounds, and the distance, are unchecked. About a fifth of the library was added after this comparison: most of its magnets, ordered alloys and semimetals, every crystal of over 24 atoms, and those with Pr, Nd or a noble gas.", "properties": {"work of separation": {"bar": "missed, with an error in a change of 1.18 J/m², against a bar of 0.45 and 1.44 for predicting no change", "least_change_taken_as_resolved": "1.45 J/m²"}, "contact potential": {"bar": "missed, with an error in a change of 0.41 eV, against a bar of 0.30 and 0.82 for predicting no change", "least_change_taken_as_resolved": "0.45 eV"}}}, "warnings": ["Nothing tests how far the two crystals would react in time, or whether this interface could be grown. Other faces, endings or oxygen contents can give very different values."], "caution": "Some of these results are doubtful; see the notes after them.", "substrate": {"formula": "WN", "space_group": "P-6m2", "face": "(0001)", "cells_in_the_ending": 1, "outer_planes_before_relaxing": "W, N at 1.4 Å, W at 2.9 Å", "on_the_relaxed_bare_face": "each element's outermost atom lies at a depth of 0.0 Å for W and 1.4 Å for N", "bare_work_function_eV": 5.26}, "film": {"formula": "In", "space_group": "I4/mmm", "face": "(101)", "cells_in_the_ending": 1, "outer_planes_before_relaxing": "In, In at 2.7 Å", "note": "The lattice lengths are the unstrained crystal's, and the bare levels the strained film's.", "bare_work_function_eV": 3.96}, "fit": "3 cells of In(101) on 4 of WN(0001), with [13-1] along [11-20], in 28.0 Å² and 47 atoms; the film is strained by −0.7% and −1.3% in the plane and +1.8% along its normal", "values": {"work_of_separation_J_per_m2": 3.21, "shortest_distance_across_A": 2.71, "contact_potential_eV": -1.3}, "standard_errors": {}, "definitions": {"work_of_separation_J_per_m2": "The energy to part the interface into two relaxed slabs, with the film still strained.", "shortest_distance_across_A": "The shortest distance between an atom of the substrate and one of the film.", "contact_potential_eV": "The film's work function less the substrate's, on the bare faces that join."}, "search": ["the learned potential PET-MAD, with D3's dispersion, relaxed 32 placings of 2 pairs of endings, and has a work of separation of 2.78 J/m² for this one", "WN ends, before relaxing and in one cell of its face, in W, N at 1.4 Å, W at 2.9 Å"], "other_endings": ["in the same DFT with WN ending in N, W at 1.4 Å, N at 2.9 Å, which ranks 0.95 J/m² behind: contact potential −3.17 eV and work of separation 2.29 J/m², with a bare work function of 7.13 eV for WN and In–N nearest across (its joined cell's furthest atom, of In, moved 0.60 Å)"], "bonding": "shortest distance across 2.71 Å (In–W, the film's atom first); contacts within 1.17 times their covalent radii and 0.7 Å of both atoms' shortest: In–W 32.1 per nm² at 2.71–3.27 Å", "structure": {"cell_A": [[5.69, 0.0, 0.0], [-2.845, 4.927, 0.0], [0.0, 0.0, 38.4]], "symbols": "N W N W N W N W N W N W N W N W N W N W N W N W N W N W N W N W In In In In In In In In In In In In In In In", "substrate_atoms": 32, "positions_from_the_learned_potential_A": [[0.01, 1.65, 7.6], [0.01, 0.0, 8.73], [0.0, 1.64, 10.26], [0.0, 0.0, 11.63], [-0.0, 1.64, 13.06], [2.84, 4.92, 14.5], [-0.0, 1.62, 15.89], [2.84, 4.82, 17.34], [-1.42, 4.11, 7.6], [-1.42, 2.47, 8.73], [-1.42, 4.11, 10.26], [-1.42, 2.47, 11.63], [-1.42, 4.11, 13.06], [-1.41, 2.46, 14.5], [-1.41, 4.09, 15.89], [-1.38, 2.46, 17.38], [2.85, 1.65, 7.6], [2.85, 0.0, 8.73], [2.85, 1.64, 10.26], [2.85, 0.0, 11.63], [2.84, 1.64, 13.06], [2.84, 0.01, 14.49], [2.84, 1.67, 15.88], [2.84, 0.05, 17.31], [1.43, 4.11, 7.6], [1.43, 2.47, 8.73], [1.42, 4.11, 10.26], [1.42, 2.47, 11.63], [1.42, 4.11, 13.06], [1.41, 2.46, 14.5], [1.41, 4.09, 15.88], [1.38, 2.46, 17.38], [-0.18, 1.07, 30.8], [3.6, 1.07, 28.07], [1.69, 4.39, 25.38], [0.0, 0.9, 22.71], [0.0, 4.0, 19.83], [2.66, 2.71, 30.8], [0.75, 2.72, 28.07], [1.69, 1.1, 25.38], [2.86, 2.56, 22.7], [0.01, 1.07, 19.8], [-0.18, 4.35, 30.8], [-2.09, 4.36, 28.07], [-1.16, 2.74, 25.38], [0.0, 4.24, 22.72], [2.85, 2.64, 19.78]], "relaxed_positions_A": [[0.01, 1.65, 7.6], [0.01, 0.0, 8.73], [0.0, 1.64, 10.26], [0.0, 0.0, 11.63], [-0.0, 1.65, 13.07], [2.85, 4.93, 14.51], [0.01, 1.63, 15.92], [2.85, 4.87, 17.35], [-1.42, 4.11, 7.6], [-1.42, 2.47, 8.73], [-1.42, 4.11, 10.26], [-1.42, 2.47, 11.63], [-1.42, 4.11, 13.07], [-1.41, 2.46, 14.51], [-1.41, 4.1, 15.92], [-1.39, 2.47, 17.38], [2.85, 1.65, 7.6], [2.85, 0.0, 8.73], [2.85, 1.64, 10.26], [2.85, 0.0, 11.63], [2.84, 1.65, 13.07], [2.84, 0.01, 14.51], [2.85, 1.67, 15.91], [2.85, 0.05, 17.33], [1.43, 4.11, 7.6], [1.43, 2.47, 8.73], [1.42, 4.11, 10.26], [1.42, 2.47, 11.63], [1.42, 4.11, 13.08], [1.41, 2.47, 14.51], [1.42, 4.1, 15.92], [1.4, 2.47, 17.38], [0.0, 0.79, 30.95], [3.78, 0.8, 28.22], [1.87, 4.11, 25.53], [-0.08, 0.92, 22.77], [0.01, 4.06, 19.88], [2.85, 2.44, 30.95], [0.94, 2.44, 28.22], [1.87, 0.83, 25.53], [2.77, 2.58, 22.75], [0.0, 1.1, 19.83], [0.0, 4.08, 30.95], [-1.91, 4.09, 28.22], [-0.97, 2.47, 25.53], [-0.08, 4.24, 22.81], [2.85, 2.71, 19.8]], "largest_force_eV_per_A": 0.064}, "notes_on_the_results": {"warnings": ["The joined cell has rearranged, moving an atom of In in In by 2.1 Å, and another search could end elsewhere.", "The calculated cell of In differs in shape from its measured one by over 5%, so the fit and the strains may not be the real crystal's."]}, "run_times": ["structure search with the learned potential PET-MAD and D3 (47 atoms): 80 s on 16 vCPUs (Intel Xeon).", "r²SCAN+rVV10 relaxation of a slab in our DFT code, 5 runs (15 to 47 atoms): 44 to 163 s each on 16 vCPUs (AMD EPYC).", "r²SCAN+rVV10 single point of a slab in our DFT code, 5 runs (15 to 47 atoms): 19 to 81 s each on 16 vCPUs (AMD EPYC, Intel Xeon)."]}